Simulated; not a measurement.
{"formula": "Tl2SnBr6", "space_group": "I4/m", "property": "band gap", "method": {"name": "HSE06, without phonons or spin–orbit coupling, but for the values that name the coupling", "program": "dft", "known_error": "In our tests on 150 semiconductors to which it gave 1 to 4 eV, HSE06 missed the measured gap by 0.3 eV on average, and was up to about 1 eV too narrow in ionic ones."}, "notes": ["HSE06's band edges were sought on its k-mesh, at points where the ground state's bands lie at or near their edges, and where its own levels pointed to a narrower gap. So a place that symmetry doesn't fix is usually taken from those bands, and is only rough.", "The change that spin–orbit coupling makes to the gap is from HSE06 made self-consistent with it.", "In our tests on five halides of Tl or Pb, HSE06's gap with the coupling was 0.4 to 1.0 eV narrower than the measured one.", "Coordinates of k are in the reciprocal axes of the conventional cell."], "values": {"band_gap_eV": 2.26, "gap_type": "indirect", "valence_top_at": "near k = (0, 0, 0.5)", "conduction_bottom_at": "Γ", "least_direct_gap_eV": 2.53, "least_direct_gap_at": "Γ", "band_gap_with_spin_orbit_eV": 2.24, "least_direct_gap_with_spin_orbit_eV": 2.41}, "structure": {"cell": {"a": 7.205, "c": 10.85}, "sites": [["Tl", "4d", 0, 0.5, 0.25], ["Sn", "2a", 0, 0, 0], ["Br", "4e", 0, 0, 0.2425], ["Br", "8h", 0.2084, 0.2958, 0]], "relaxed_in": "r²SCAN+rVV10", "starting_structure": "a calculated one, made by putting other elements into a structure from the Materials Project or the Crystallography Open Database and relaxing it with the learned potential PET-OMat"}, "ground_state": {"method": "r²SCAN+rVV10", "program": "dft", "energy_above_hull_meV_per_atom": 0, "band_gap_eV": 1.67, "band_gap_with_spin_orbit_eV": 1.65, "magnetic_order": "none"}, "notes_on_the_results": {"notes": ["At their nearest, the two edges' k-points lie 0.29 Å⁻¹ apart."]}, "run_times": {"this_property": ["HSE06 single point with band energies, 2 runs (9 atoms): 16 s (16 k-points, bands at 1 k-point) and 46 s (4×4×4 k-mesh, bands at 2 k-points) on 16 vCPUs (Intel Xeon).", "HSE06+SOC single point with band energies (9 atoms, 16 k-points, bands at 1 k-point): 40 s on 16 vCPUs (Intel Xeon).", "Together these used 27 vCPU-minutes."]}}